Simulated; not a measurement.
{"formula": "In4SbTe3", "space_group": "I4/mmm", "property": "optical response and colour of a metal", "method": {"name": "r²SCAN+rVV10", "program": "dft", "known_error": "In our tests on 21 metals, its reflectance near 633 nm missed the measured one by 4 percentage points in the median, but by 19 to 28 in copper, TiN and AuAl₂, and in an earlier test by 38 in VN."}, "notes": ["The spectrum is that of independent particles, without local fields or spin–orbit coupling. The free electrons' damping isn't calculated, but taken as 0.1 eV. The transitions between bands are smeared by 0.1 eV, and their lifetimes, which would smooth peaks and dips, are left out.", "A reflectance is a flat surface's at normal incidence, and the colour is that of its mirror reflection in daylight. They and ε are means over polarisations. The film is free-standing and has that mean ε, and the sunlight is AM1.5G. The sphere is far smaller than the wavelength, and a value for a range is a mean over photon energy.", "The lowest plasmon is taken as the first energy at which ε₁ rises through zero with an ε₂ under 2, or under 5 if that zero is sharp. The strongest peak of energy loss can lie far higher. Over 8 eV ε₁ often grazes zero, so the plasmon can be many eV wide, and another zero could have counted. Its energy hasn't been tested against measurement."], "structure": {"cell": {"a": 6.142, "c": 12.314}, "sites": [["In", "4c", 0, 0.5, 0], ["In", "4e", 0, 0, 0.2454], ["Sb", "2a", 0, 0, 0], ["Te", "2b", 0, 0, 0.5], ["Te", "4d", 0, 0.5, 0.25]], "relaxed_in": "r²SCAN+rVV10", "starting_structure": "a calculated one from the Materials Project"}, "values": {"unscreened_plasma_energy_of_free_electrons_eV": 6.2, "least_unscreened_plasma_energy_over_polarisations_eV": 6.02, "polarisation_of_plasmon_and_onset": "none, as they are those of the mean ε", "lowest_plasmon_eV": 14.15, "interband_onset_eV": null, "reflectance_percent": {"450 nm": 61, "550 nm": 52, "633 nm": 47, "650 nm": 45}, "permittivity_at_633_nm": {"ε1": 10, "ε2": 18}, "interband_ε2": {"0.5 eV": 17, "0.75 eV": 5.4, "1 eV": 4.8, "1.25 eV": 5.2, "1.5 eV": 7.7, "2 eV": 19, "3 eV": 14, "5 eV": 6.3}, "colour_CIELAB": {"L*": 77, "a*": -1, "b*": -8, "C*": 8}, "sunlight_absorbed_by_an_opaque_piece_percent": 41, "daylight_through_a_10_nm_film_percent": 20, "width_of_hyperbolic_range_eV": 0.0, "absorption_of_a_small_sphere_in_water_um2_per_um3": {"400 to 700 nm": 12, "700 to 1350 nm": 9.8}, "mean_interband_ε2_from_800_to_2500_nm": 6.5}, "ground_state": {"method": "r²SCAN+rVV10", "program": "dft", "energy_above_hull_meV_per_atom": 42, "magnetic_order": "none"}, "notes_on_the_results": {"notes": ["The free electrons' plasma energy is 6.20 eV (6.3 across c and 6.0 along c). The mean ε₁ first rises through zero at 1.43 eV, but with an ε₂ of 8.0 that is too damped to count as a plasmon. The lowest zero that is sharp, or has little loss, is the plasmon at 14.15 eV.", "Up to 8 eV, the mean ε₂ of the transitions between bands has local peaks of 25 at 2.5 eV and 5.0 at 6.6 eV. It is already over 1 at 0.3 eV, the lowest energy that is looked at, so no onset is given. A clear window, in which it stays under 1 just above the plasmon, is looked for only where the plasmon lies under 5 eV.", "Between 0.5 and 5 eV, a small sphere of it in water absorbs with its most prominent peak at 1.36 eV, where its cross-section for each volume is 20 μm² per μm³ and ε is −3.8 + 5.6i for the polarisation that absorbs most. By 5 eV that cross-section has risen further, to 85. The sphere's plasmon needs ε₁ near −3.5 and a small ε₂."]}, "run_times": {"this_property": ["r²SCAN+rVV10 single point with independent-particle optics (8 atoms, 245 k-points, 64 empty bands): 38 min on 4 vCPUs (AMD EPYC)."]}}